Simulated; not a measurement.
{"material": "amorphous SiO₂/largely crystalline HfO₂ with an oxide layer of 75% Lu and 25% P", "family": "dipole layers between amorphous silica and largely crystalline hafnia", "design": {"dopant": "Lu", "codopant": "P", "share": 25}, "added_cations_1e14_per_cm2": {"Lu": 5.44, "P": 1.81}, "method": "Learned potentials made this structure. NEP89 quenched the two films, and PET-MAD relaxed them, and then, with every mass set to 25 u, melted the middle of the stack at 5000 K, held it at 3200 K for 4.5 ps, cooled it to 1400 K in 9 ps and then to 100 K, and relaxed it. r²SCAN at 500 eV (PAW, Γ point, dipole correction) then relaxed it for up to 12 steps, towards 0.12 eV/Å. Atoms tagged 0 stayed where the potentials put them, and those tagged 2 moved as one body. The undoped stacks' and crystalline oxides' values were calculated beforehand in the DFT code, with the same PAW files. A threshold shift is the vacuum step of a blank, which is the same stack with a layer of HfO₂, less this stack's. In trials with P alone, no chain of bonds joined the silica to the hafnia in 3 of 16 cells. The shift of such a cell is that of two separate faces with the oxide between them, and not of a bonded gate stack.", "check_against_measurements": "This method missed its check: for six elements, differences between mean shifts were 0.32 V off, where 0.25 was allowed and predicting no change gives 0.44. That supports a large change's direction, and not its size. The other quantities are unchecked. No measured shift was compared for Lu. No measured shift was compared for P.", "limits": "There is no silicon channel, gate metal or fixed charge, and the layer was put at the interface by hand. The potentials have no explicit long-range electrostatics. PET-MAD's energies favour large dipoles more than r²SCAN's do, so it probably exaggerates differences between layers. The slab's free faces can set its gap. The melt's height is fixed by an assumed volume for each oxide, which the added thickness mostly repeats.", "note": "This is one small glass. Its step scatters from glass to glass by 0.6 to 1.2 V, depending on the layer, so only the mean of many is a prediction. A state's shares are as the DFT code divides it among the atoms, and another division would give other shares.", "zero_of_the_shifts": "The blank only adds HfO₂ to HfO₂, which should shift nothing, yet its vacuum step lies 0.26 ± 0.05 V from that of the stack with no layer, for an unknown cause. So the zero of these shifts is unsure by about that much, and those from the blank were mostly more negative than the measured ones.", "threshold_shift_of_all_cells_V": {"mean": -0.301, "standard_error": 0.088, "cells": 125, "mean_from_the_stack_with_no_layer": -0.046}, "r2SCAN": {"vacuum_step_hafnia_less_silica_eV": -0.942, "slab_gap_eV": 3.725, "highest_filled_state_shares": {"O": 0.95, "Si": 0.0, "Hf": 0.04, "P": 0.0, "Lu": 0.01}, "lowest_empty_state_shares": {"O": 0.38, "Si": 0.01, "Hf": 0.57, "P": 0.01, "Lu": 0.02}, "threshold_shift_V": -0.348, "largest_force_left_eV_per_angstrom": 0.253, "dopants": {"Lu": {"effective_coordination_number": 4.6, "oxygen_bond_angstrom": 2.168, "share_of_its_oxygens_on_Si": 0.43, "share_of_its_oxygens_on_Hf": 0.48}, "P": {"effective_coordination_number": 3.99, "oxygen_bond_angstrom": 1.538, "share_of_its_oxygens_on_Si": 0.12, "share_of_its_oxygens_on_Hf": 0.62}}, "Si_O_Si_bridges": 42, "oxygens_on_one_Si": 12, "O_O_bonds": 0}, "structure_from_the_learned_potentials": {"cell_angstrom": [10.5, 10.5, 29.0], "elements": "O Si O Si O O O Si Si Si Si O O O O O O O Si O O O O O O O O Si Si O O O Si Si Si Si O O O O O Si O Si Si O O Si O O O Si Si Si O O Si O O O O O O O O O O Si Si O O Si O O O Hf Hf O O O O Hf Hf O O Hf O O O Hf Hf O Hf O O O O O O Hf Hf Hf O Hf Hf O O O O O O O O O Hf Hf Hf O O O O Hf Hf O O O Hf O O Hf O Hf Hf O Hf O O O O Hf O O O O P O Lu O O O O Lu O P O O Lu Lu O O O O Lu Lu O O", "tags": "0001110010001000011100110010001011000011000011100001111111001111101111101221112211222212211111211122221112111111111222212222221111212121221222221111111111111111111111", "positions_angstrom": [[5.39, 8.342, 5.646], [2.246, 3.444, 5.73], [2.34, 6.485, 7.714], [0.669, 9.0, 10.897], [8.699, 4.831, 10.436], [4.948, 10.247, 13.18], [1.194, 2.421, 5.013], [0.856, 8.887, 6.229], [7.884, 3.558, 9.564], [4.861, 2.137, 6.345], [2.404, 6.354, 6.085], [0.125, 1.775, 7.338], [7.654, 1.602, 12.966], [1.341, 10.381, 5.791], [5.27, 7.155, 7.962], [6.27, 3.005, 6.357], [5.158, 4.375, 8.205], [2.94, 4.445, 12.306], [1.769, 1.43, 11.109], [6.64, 8.552, 14.01], [3.773, 2.955, 5.438], [7.704, 4.504, 8.24], [8.107, 4.28, 13.487], [6.85, 6.954, 11.832], [3.962, 6.274, 5.716], [1.108, 8.76, 7.826], [1.923, 8.218, 10.15], [6.443, 4.4, 7.209], [5.823, 9.786, 6.26], [7.312, 9.922, 5.671], [7.692, 10.218, 10.469], [1.628, 7.661, 5.49], [4.355, 4.368, 11.509], [5.045, 8.698, 13.904], [0.986, 2.712, 8.318], [5.941, 8.342, 8.818], [6.418, 5.698, 6.217], [5.719, 9.681, 7.889], [1.012, 0.034, 11.25], [9.894, 9.003, 9.921], [4.353, 1.982, 7.896], [0.433, 1.247, 5.834], [5.031, 0.62, 5.786], [8.786, 10.09, 6.224], [10.148, 8.545, 13.747], [5.238, 8.352, 10.275], [0.388, 8.28, 12.335], [1.553, 7.498, 8.728], [9.752, 8.802, 5.961], [9.444, 0.815, 5.372], [1.853, 4.984, 5.395], [1.42, 4.115, 12.351], [10.256, 5.149, 9.94], [5.324, 7.18, 11.428], [1.701, 1.9, 9.562], [0.895, 2.578, 11.986], [3.609, 0.733, 13.423], [8.536, 6.721, 17.021], [0.121, 3.906, 8.965], [8.699, 10.322, 7.839], [7.562, 8.178, 8.888], [8.8, 2.395, 10.156], [5.481, 3.929, 12.518], [0.281, 6.499, 9.238], [3.957, 3.345, 10.281], [2.088, 3.343, 7.329], [0.483, 5.031, 11.427], [8.471, 9.504, 9.272], [4.926, 3.029, 9.04], [6.404, 2.831, 9.729], [4.173, 8.628, 15.248], [5.295, 6.881, 6.36], [8.859, 4.45, 19.844], [7.7, 0.637, 23.983], [7.372, 9.387, 22.17], [5.038, 6.017, 19.677], [7.103, 2.511, 17.387], [8.966, 7.95, 19.566], [10.14, 0.642, 23.932], [4.843, 9.394, 21.974], [2.857, 0.645, 16.639], [1.658, 4.179, 18.495], [1.009, 4.137, 22.459], [2.449, 4.136, 23.985], [4.89, 7.642, 23.932], [8.845, 5.888, 23.559], [0.465, 5.976, 18.207], [7.7, 4.137, 23.987], [2.122, 2.387, 22.171], [9.722, 2.625, 19.855], [2.405, 9.303, 15.847], [10.425, 4.719, 15.966], [4.691, 2.127, 19.874], [3.582, 0.386, 19.774], [2.45, 0.636, 23.985], [8.251, 1.662, 18.865], [3.98, 7.952, 19.114], [6.056, 0.761, 20.43], [7.372, 2.389, 22.172], [3.594, 5.887, 23.56], [3.595, 9.386, 23.559], [6.259, 4.139, 22.46], [6.665, 5.934, 15.559], [9.777, 6.23, 19.928], [10.423, 6.724, 16.221], [2.122, 9.387, 22.17], [3.173, 5.555, 18.863], [6.077, 7.6, 20.421], [6.247, 6.123, 18.041], [0.949, 4.097, 20.312], [5.588, 3.338, 16.077], [5.54, 4.076, 20.113], [7.702, 1.631, 15.78], [0.148, 2.287, 15.141], [3.913, 2.351, 16.486], [1.008, 0.638, 22.459], [8.846, 2.388, 23.56], [10.14, 4.143, 23.929], [10.094, 2.394, 21.975], [0.45, 8.924, 15.132], [7.7, 7.637, 23.984], [1.009, 7.638, 22.457], [8.845, 9.387, 23.559], [2.449, 7.636, 23.983], [10.093, 9.397, 21.973], [10.093, 5.896, 21.974], [5.246, 9.415, 19.816], [9.486, 10.032, 17.303], [9.562, 7.087, 14.274], [2.121, 7.438, 18.636], [2.122, 5.886, 22.17], [8.733, 9.869, 19.063], [6.259, 7.638, 22.459], [1.743, 9.257, 17.886], [6.258, 0.637, 22.458], [6.836, 9.587, 18.661], [7.372, 5.887, 22.173], [10.14, 7.642, 23.93], [1.841, 7.218, 16.472], [3.594, 2.386, 23.561], [4.844, 2.393, 21.976], [4.89, 4.142, 23.932], [4.89, 0.639, 23.931], [4.843, 5.896, 21.975], [7.273, 5.799, 16.946], [0.112, 0.66, 20.051], [1.776, 0.725, 18.667], [5.344, 1.724, 17.959], [4.477, 7.687, 12.748], [1.053, 7.389, 20.305], [0.422, 2.605, 18.208], [6.451, 2.994, 14.109], [4.165, 1.895, 14.424], [0.794, 3.639, 15.317], [2.425, 10.37, 14.068], [1.014, 4.285, 13.911], [7.588, 6.33, 13.668], [7.242, 10.139, 12.463], [4.608, 5.838, 10.869], [9.098, 9.769, 13.631], [3.162, 1.315, 11.94], [7.812, 4.376, 17.199], [9.41, 0.489, 15.491], [9.037, 2.933, 12.155], [2.123, 3.606, 16.127], [3.12, 2.762, 18.51]]}, "structure_after_r2SCAN": {"cell_angstrom": [10.5, 10.5, 29.0], "elements": "O Si O Si O O O Si Si Si Si O O O O O O O Si O O O O O O O O Si Si O O O Si Si Si Si O O O O O Si O Si Si O O Si O O O Si Si Si O O Si O O O O O O O O O O Si Si O O Si O O O Hf Hf O O O O Hf Hf O O Hf O O O Hf Hf O Hf O O O O O O Hf Hf Hf O Hf Hf O O O O O O O O O Hf Hf Hf O O O O Hf Hf O O O Hf O O Hf O Hf Hf O Hf O O O O Hf O O O O P O Lu O O O O Lu O P O O Lu Lu O O O O Lu Lu O O", "tags": "0001110010001000011100110010001011000011000011100001111111001111101111101221112211222212211111211122221112111111111222212222221111212121221222221111111111111111111111", "positions_angstrom": [[5.39, 8.342, 5.646], [2.246, 3.444, 5.73], [2.34, 6.485, 7.714], [0.623, 8.965, 10.851], [8.703, 5.037, 10.352], [4.779, 10.054, 13.092], [1.194, 2.421, 5.013], [0.856, 8.887, 6.229], [7.875, 3.697, 9.668], [4.861, 2.137, 6.345], [2.404, 6.354, 6.085], [0.125, 1.775, 7.338], [7.504, 1.263, 13.142], [1.341, 10.381, 5.791], [5.27, 7.155, 7.962], [6.27, 3.005, 6.357], [5.158, 4.375, 8.205], [2.893, 4.325, 12.415], [1.724, 1.362, 11.022], [6.455, 8.37, 13.93], [3.773, 2.955, 5.438], [7.704, 4.504, 8.24], [7.974, 4.002, 13.381], [6.658, 6.931, 11.628], [3.962, 6.274, 5.716], [1.108, 8.76, 7.826], [1.918, 8.222, 10.141], [6.443, 4.4, 7.209], [5.823, 9.786, 6.26], [7.312, 9.922, 5.671], [7.658, 10.263, 10.404], [1.628, 7.661, 5.49], [4.249, 4.414, 11.502], [4.863, 8.523, 13.856], [0.986, 2.712, 8.318], [5.941, 8.342, 8.818], [6.418, 5.698, 6.217], [5.719, 9.681, 7.889], [0.885, 0.016, 11.215], [9.849, 8.966, 9.885], [4.353, 1.982, 7.896], [0.433, 1.247, 5.834], [5.031, 0.62, 5.786], [8.786, 10.09, 6.224], [9.931, 8.334, 13.536], [5.127, 8.408, 10.227], [0.344, 8.151, 12.227], [1.553, 7.498, 8.728], [9.752, 8.802, 5.961], [9.444, 0.815, 5.372], [1.853, 4.984, 5.395], [1.354, 4.098, 12.218], [10.257, 5.203, 9.866], [5.111, 7.161, 11.308], [1.71, 1.831, 9.487], [0.906, 2.546, 11.865], [3.476, 0.569, 13.288], [8.2, 6.749, 16.704], [0.121, 3.906, 8.965], [8.699, 10.322, 7.839], [7.547, 8.166, 8.903], [8.768, 2.562, 10.356], [5.461, 4.195, 12.508], [0.248, 6.542, 9.13], [3.941, 3.32, 10.307], [2.088, 3.343, 7.329], [0.656, 5.115, 11.232], [8.451, 9.502, 9.248], [4.926, 3.039, 9.057], [6.398, 2.922, 9.787], [3.937, 8.497, 15.162], [5.295, 6.881, 6.36], [8.487, 4.43, 19.58], [7.247, 0.735, 23.712], [6.919, 9.485, 21.899], [4.636, 6.094, 19.366], [6.746, 2.598, 17.315], [8.403, 7.944, 19.306], [9.688, 0.74, 23.661], [4.39, 9.492, 21.703], [2.684, 0.528, 16.437], [1.23, 4.232, 18.203], [0.556, 4.235, 22.188], [1.996, 4.234, 23.714], [4.437, 7.74, 23.661], [8.393, 5.986, 23.288], [0.029, 6.031, 17.973], [7.247, 4.235, 23.716], [1.67, 2.485, 21.9], [9.403, 2.621, 19.618], [2.143, 9.202, 15.661], [10.253, 4.632, 15.836], [4.248, 2.208, 19.634], [3.162, 0.452, 19.519], [1.997, 0.734, 23.714], [7.925, 1.569, 18.689], [3.541, 8.015, 18.818], [5.627, 0.826, 20.15], [6.919, 2.487, 21.901], [3.141, 5.985, 23.289], [3.142, 9.484, 23.288], [5.806, 4.237, 22.189], [6.362, 5.841, 15.274], [9.31, 6.271, 19.669], [10.132, 6.703, 15.983], [1.669, 9.485, 21.899], [2.749, 5.593, 18.636], [5.613, 7.692, 20.143], [5.882, 6.196, 17.733], [0.57, 4.15, 20.013], [5.26, 3.359, 15.913], [5.146, 4.15, 19.803], [7.344, 1.71, 15.731], [-0.309, 2.251, 14.751], [3.615, 2.29, 16.281], [0.556, 0.736, 22.188], [8.393, 2.486, 23.289], [9.688, 4.241, 23.658], [9.642, 2.492, 21.704], [0.193, 8.678, 14.942], [7.248, 7.735, 23.713], [0.557, 7.736, 22.186], [8.392, 9.485, 23.288], [1.997, 7.734, 23.712], [9.641, 9.495, 21.702], [9.64, 5.994, 21.702], [4.743, 9.493, 19.558], [8.913, 9.93, 16.938], [9.296, 6.881, 13.987], [1.686, 7.469, 18.426], [1.669, 5.984, 21.899], [8.081, 9.812, 18.663], [5.806, 7.736, 22.188], [1.266, 9.265, 17.61], [5.806, 0.735, 22.187], [6.241, 9.599, 18.239], [6.919, 5.985, 21.902], [9.688, 7.74, 23.659], [1.575, 7.114, 16.311], [3.142, 2.484, 23.29], [4.392, 2.491, 21.705], [4.437, 4.24, 23.661], [4.438, 0.737, 23.66], [4.39, 5.994, 21.704], [6.939, 5.826, 16.679], [0.057, 0.875, 19.989], [1.414, 0.763, 18.376], [4.994, 1.758, 17.78], [4.285, 7.555, 12.667], [0.556, 7.459, 20.048], [0.055, 2.606, 17.915], [6.182, 2.854, 14.044], [4.068, 1.755, 14.238], [0.462, 3.547, 15.028], [2.23, 10.266, 13.9], [0.6, 4.27, 13.646], [7.317, 6.034, 13.387], [7.003, 9.887, 12.319], [4.343, 5.85, 10.741], [8.897, 9.551, 13.353], [3.132, 1.157, 11.79], [7.49, 4.426, 17.018], [8.854, 0.434, 15.145], [9.024, 2.555, 12.387], [1.829, 3.344, 15.674], [2.728, 2.816, 18.203]]}, "run_times": ["melt and quench of 2 cells with the learned potential PET-MAD, 64 runs (166 atoms): 4,031 to 7,036 s each on 4 vCPUs (AMD EPYC).", "r²SCAN relaxation, 126 runs (166 atoms): 109 to 1,159 s each on 16 vCPUs (AMD EPYC, Intel Xeon).", "HSE06 single point, 4 runs (166 atoms): 487 to 1,197 s each on 16 vCPUs (AMD EPYC, Intel Xeon)."]}